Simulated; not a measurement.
{"material": "amorphous SiO₂/largely crystalline HfO₂ with an oxide layer of 75% Nb and 25% Y", "family": "dipole layers between amorphous silica and largely crystalline hafnia", "design": {"dopant": "Y", "codopant": "Nb", "share": 75}, "added_cations_1e14_per_cm2": {"Nb": 5.44, "Y": 1.81}, "method": "Learned potentials made this structure. NEP89 quenched the two films, and PET-MAD relaxed them, and then, with every mass set to 25 u, melted the middle of the stack at 5000 K, held it at 3200 K for 4.5 ps, cooled it to 1400 K in 9 ps and then to 100 K, and relaxed it. r²SCAN at 500 eV (PAW, Γ point, dipole correction) then relaxed it for up to 12 steps, towards 0.12 eV/Å. Atoms tagged 0 stayed where the potentials put them, and those tagged 2 moved as one body. The undoped stacks' and crystalline oxides' values were calculated beforehand in the DFT code, with the same PAW files. A threshold shift is the vacuum step of a blank, which is the same stack with a layer of HfO₂, less this stack's.", "check_against_measurements": "This method missed its check: for six elements, differences between mean shifts were 0.32 V off, where 0.25 was allowed and predicting no change gives 0.44. That supports a large change's direction, and not its size. The other quantities are unchecked. No measured shift was compared for Nb. Measured with Y alone, in other stacks: −0.14 V for 0.1 nm of its oxide, and −0.22 V for 0.7 nm (Zheng et al., IEEE Transactions on Electron Devices, 2022).", "limits": "There is no silicon channel, gate metal or fixed charge, and the layer was put at the interface by hand. The potentials have no explicit long-range electrostatics. PET-MAD's energies favour large dipoles more than r²SCAN's do, so it probably exaggerates differences between layers. The slab's free faces can set its gap. The melt's height is fixed by an assumed volume for each oxide, which the added thickness mostly repeats.", "note": "This is one small glass. Its step scatters from glass to glass by 0.6 to 1.2 V, depending on the layer, so only the mean of many is a prediction. A state's shares are as the DFT code divides it among the atoms, and another division would give other shares.", "zero_of_the_shifts": "The blank only adds HfO₂ to HfO₂, which should shift nothing, yet its vacuum step lies 0.26 ± 0.05 V from that of the stack with no layer, for an unknown cause. So the zero of these shifts is unsure by about that much, and those from the blank were mostly more negative than the measured ones. This layer's mean shift is negative from the blank and positive from the stack with no layer, so the calculation doesn't show which way it moves a threshold.", "threshold_shift_of_all_cells_V": {"mean": -0.268, "standard_error": 0.062, "cells": 126, "mean_from_the_stack_with_no_layer": 0.007}, "r2SCAN": {"vacuum_step_hafnia_less_silica_eV": -1.35, "slab_gap_eV": 2.738, "highest_filled_state_shares": {"Si": 0.03, "O": 0.95, "Hf": 0.01, "Nb": 0.01, "Y": 0.0}, "lowest_empty_state_shares": {"Si": 0.0, "O": 0.31, "Hf": 0.05, "Nb": 0.63, "Y": 0.0}, "threshold_shift_V": -0.563, "largest_force_left_eV_per_angstrom": 0.107, "dopants": {"Nb": {"effective_coordination_number": 4.93, "oxygen_bond_angstrom": 1.947, "share_of_its_oxygens_on_Si": 0.26, "share_of_its_oxygens_on_Hf": 0.59}, "Y": {"effective_coordination_number": 6.23, "oxygen_bond_angstrom": 2.29, "share_of_its_oxygens_on_Si": 0.29, "share_of_its_oxygens_on_Hf": 0.71}}, "Si_O_Si_bridges": 40, "oxygens_on_one_Si": 16, "O_O_bonds": 0}, "structure_from_the_learned_potentials": {"cell_angstrom": [10.5, 10.5, 30.0], "elements": "Si Si O O O O Si Si O Si Si Si O O Si O O O O O Si Si Si O Si Si O O Si Si O Si O O O O O Si Si O O O O O O O O O O O Si O Si O O O Si O O O Si O O O O O O O O Si Si O O O O O O O O Hf Hf O Hf Hf O O Hf O O Hf Hf O O O Hf O O O O O O O Hf O O Hf Hf Hf Hf O O Hf Hf O O O Hf Hf O O O O O O Hf O O Hf Hf O O O O Hf O O Hf O O O Hf O Hf O O O Nb O Nb O O O Y Nb O O O Nb O Nb O O O Nb O Y O O O O", "tags": "01010001011101111101010101100000111011110001101110110101101000011001101012222211222222211221121212121111111222211221222111212212121221111122111111111111111111111111111111", "positions_angstrom": [[0.085, 1.847, 6.529], [1.054, 8.147, 9.554], [5.733, 1.923, 9.192], [2.895, 4.838, 11.97], [9.48, 2.924, 5.898], [9.494, 8.159, 6.469], [8.336, 3.964, 6.525], [0.47, 2.349, 13.0], [6.788, 7.422, 6.239], [2.984, 3.234, 11.765], [6.815, 1.354, 10.276], [2.867, 8.94, 11.842], [6.843, 3.628, 5.95], [6.497, 8.192, 11.784], [5.569, 9.085, 10.793], [1.552, 2.393, 11.735], [1.388, 6.112, 15.891], [7.662, 10.198, 13.673], [8.656, 5.58, 6.42], [8.892, 2.439, 18.067], [0.212, 9.227, 6.82], [2.746, 6.212, 12.82], [4.4, 2.756, 8.797], [0.275, 4.739, 18.497], [8.275, 7.118, 6.901], [9.114, 6.091, 9.631], [1.608, 9.021, 10.803], [4.267, 8.167, 5.458], [3.259, 9.254, 6.208], [3.869, 7.798, 8.576], [1.657, 8.867, 6.097], [5.261, 3.991, 6.211], [8.569, 7.267, 13.182], [5.734, 1.417, 14.55], [4.7, 6.343, 16.757], [4.216, 2.88, 5.586], [4.232, 9.768, 11.453], [9.255, 2.704, 19.617], [7.377, 6.892, 12.096], [3.681, 3.061, 10.26], [1.594, 2.156, 5.98], [10.28, 0.24, 6.333], [2.362, 7.375, 9.004], [4.989, 8.054, 9.699], [2.296, 9.568, 13.203], [8.092, 7.309, 8.521], [8.392, 1.716, 9.833], [3.719, 2.725, 13.18], [6.875, 7.017, 15.209], [3.715, 9.208, 7.779], [6.8, 5.553, 14.448], [8.077, 6.164, 10.862], [5.203, 6.975, 6.137], [6.726, 1.854, 11.837], [8.313, 3.641, 8.105], [5.562, 9.53, 20.636], [1.068, 10.055, 14.098], [0.012, 2.103, 8.131], [3.421, 7.428, 11.971], [4.516, 6.73, 7.577], [3.172, 1.799, 6.257], [5.078, 5.465, 5.511], [3.427, 1.845, 7.868], [10.092, 9.476, 13.807], [10.416, 7.039, 9.875], [3.462, 0.288, 5.701], [4.916, 3.97, 7.824], [0.331, 2.579, 20.09], [6.562, 10.249, 10.248], [9.313, 2.744, 8.999], [4.215, 5.433, 15.497], [0.502, 9.185, 8.439], [5.331, 0.781, 18.866], [4.308, 4.233, 22.729], [1.832, 2.478, 24.487], [4.641, 5.983, 24.541], [9.891, 2.476, 24.542], [1.832, 5.98, 24.488], [10.226, 7.829, 18.465], [1.169, 7.848, 16.995], [3.198, 9.48, 23.014], [7.081, 9.481, 24.486], [5.786, 7.729, 24.116], [0.534, 4.225, 24.117], [4.308, 0.731, 22.73], [1.78, 7.73, 22.528], [0.533, 7.726, 24.115], [5.811, 2.548, 20.514], [2.254, 6.442, 18.072], [0.537, 0.726, 24.117], [8.449, 9.479, 23.014], [0.096, 5.845, 20.685], [7.653, 7.819, 18.721], [9.561, 0.727, 22.729], [4.33, 2.603, 18.981], [7.031, 7.726, 22.529], [2.962, 5.734, 20.78], [1.832, 9.478, 24.487], [2.955, 9.797, 20.693], [7.082, 5.981, 24.488], [2.779, 4.048, 18.657], [2.98, 2.477, 20.814], [6.61, 4.442, 20.503], [4.999, 2.4, 16.932], [1.352, 2.402, 16.993], [3.98, 5.918, 19.076], [1.417, 4.486, 20.41], [3.197, 5.982, 23.014], [5.783, 0.729, 24.116], [4.64, 9.479, 24.541], [7.078, 2.478, 24.486], [6.3, 7.776, 17.072], [1.702, 0.857, 20.489], [9.891, 5.977, 24.539], [1.781, 4.229, 22.531], [9.375, 1.884, 12.763], [8.448, 2.476, 23.015], [8.448, 5.977, 23.014], [4.638, 2.482, 24.542], [8.176, 9.381, 20.801], [5.336, 4.389, 18.855], [5.249, 9.422, 17.063], [9.558, 4.225, 22.73], [8.42, 1.898, 20.765], [3.198, 2.481, 23.014], [7.03, 0.728, 22.53], [8.538, 4.147, 19.875], [5.783, 4.23, 24.118], [8.595, 3.737, 16.527], [7.028, 4.23, 22.531], [7.978, 6.227, 20.825], [1.781, 0.731, 22.529], [9.559, 7.728, 22.727], [9.227, 6.066, 19.2], [2.777, 1.005, 18.641], [10.396, 4.182, 16.055], [6.77, 0.651, 20.409], [7.995, 2.052, 15.378], [4.309, 7.731, 22.727], [9.891, 9.476, 24.541], [4.107, 9.627, 18.991], [7.83, 0.152, 18.634], [6.56, 7.782, 20.5], [10.488, 10.441, 17.666], [6.489, 5.784, 12.877], [0.464, 3.81, 13.56], [7.665, 1.471, 13.518], [3.643, 6.195, 14.214], [9.31, 9.52, 19.056], [1.374, 9.57, 15.631], [1.241, 6.628, 13.076], [9.843, 7.642, 15.688], [6.546, 0.692, 16.776], [1.512, 4.566, 17.073], [3.244, 4.156, 15.869], [7.682, 9.22, 16.188], [3.13, 1.004, 15.621], [1.675, 0.615, 17.019], [8.165, 4.748, 14.698], [8.636, 8.567, 14.656], [4.976, 7.722, 18.916], [8.124, 5.35, 17.572], [5.477, 6.069, 20.709], [4.223, 2.344, 15.054], [2.462, 9.185, 17.822], [10.31, 5.667, 14.261], [0.967, 1.172, 14.04], [5.576, 4.608, 15.014], [9.703, 4.483, 9.684], [0.048, 10.2, 20.209]]}, "structure_after_r2SCAN": {"cell_angstrom": [10.5, 10.5, 30.0], "elements": "Si Si O O O O Si Si O Si Si Si O O Si O O O O O Si Si Si O Si Si O O Si Si O Si O O O O O Si Si O O O O O O O O O O O Si O Si O O O Si O O O Si O O O O O O O O Si Si O O O O O O O O Hf Hf O Hf Hf O O Hf O O Hf Hf O O O Hf O O O O O O O Hf O O Hf Hf Hf Hf O O Hf Hf O O O Hf Hf O O O O O O Hf O O Hf Hf O O O O Hf O O Hf O O O Hf O Hf O O O Nb O Nb O O O Y Nb O O O Nb O Nb O O O Nb O Y O O O O", "tags": "01010001011101111101010101100000111011110001101110110101101000011001101012222211222222211221121212121111111222211221222111212212121221111122111111111111111111111111111111", "positions_angstrom": [[0.085, 1.847, 6.529], [1.049, 8.147, 9.545], [5.733, 1.923, 9.192], [2.829, 4.891, 11.832], [9.48, 2.924, 5.898], [9.494, 8.159, 6.469], [8.336, 3.964, 6.525], [0.412, 2.395, 12.887], [6.788, 7.422, 6.239], [2.905, 3.283, 11.677], [6.821, 1.36, 10.246], [2.862, 8.993, 11.781], [6.843, 3.628, 5.95], [6.47, 8.212, 11.762], [5.565, 9.114, 10.759], [1.477, 2.438, 11.612], [1.33, 6.175, 15.732], [7.642, 10.243, 13.568], [8.656, 5.58, 6.42], [8.816, 2.466, 17.914], [0.212, 9.227, 6.82], [2.697, 6.259, 12.689], [4.4, 2.756, 8.797], [0.179, 4.77, 18.336], [8.275, 7.118, 6.901], [9.116, 6.09, 9.601], [1.594, 9.068, 10.762], [4.267, 8.167, 5.458], [3.259, 9.254, 6.208], [3.869, 7.798, 8.576], [1.657, 8.867, 6.097], [5.261, 3.991, 6.211], [8.521, 7.25, 13.074], [5.669, 1.461, 14.416], [4.6, 6.373, 16.613], [4.216, 2.88, 5.586], [4.23, 9.817, 11.398], [9.158, 2.728, 19.467], [7.32, 6.881, 11.998], [3.665, 3.077, 10.226], [1.594, 2.156, 5.98], [10.28, 0.24, 6.333], [2.362, 7.375, 9.004], [5.005, 8.066, 9.676], [2.287, 9.611, 13.144], [8.092, 7.309, 8.521], [8.393, 1.707, 9.815], [3.608, 2.783, 13.1], [6.8, 7.018, 15.07], [3.715, 9.208, 7.779], [6.722, 5.554, 14.319], [8.03, 6.133, 10.791], [5.203, 6.975, 6.137], [6.672, 1.913, 11.778], [8.313, 3.641, 8.105], [5.459, 9.558, 20.469], [0.996, 10.084, 13.958], [0.012, 2.103, 8.131], [3.406, 7.476, 11.878], [4.516, 6.73, 7.577], [3.172, 1.799, 6.257], [5.078, 5.465, 5.511], [3.427, 1.845, 7.868], [10.04, 9.476, 13.619], [10.414, 7.036, 9.876], [3.462, 0.288, 5.701], [4.916, 3.97, 7.824], [0.228, 2.613, 19.944], [6.586, 10.255, 10.233], [9.313, 2.744, 8.999], [4.134, 5.453, 15.361], [0.502, 9.185, 8.439], [5.227, 0.815, 18.702], [4.191, 4.26, 22.554], [1.715, 2.505, 24.312], [4.524, 6.01, 24.366], [9.773, 2.503, 24.366], [1.715, 6.007, 24.312], [10.137, 7.86, 18.326], [1.081, 7.892, 16.87], [3.081, 9.507, 22.839], [6.964, 9.508, 24.31], [5.669, 7.756, 23.94], [0.417, 4.252, 23.941], [4.191, 0.758, 22.555], [1.663, 7.758, 22.353], [0.416, 7.753, 23.94], [5.71, 2.578, 20.352], [2.149, 6.467, 17.934], [0.419, 0.753, 23.942], [8.332, 9.506, 22.839], [-0.005, 5.866, 20.53], [7.556, 7.852, 18.545], [9.443, 0.754, 22.554], [4.226, 2.633, 18.839], [6.914, 7.753, 22.353], [2.855, 5.762, 20.616], [1.715, 9.505, 24.312], [2.85, 9.827, 20.517], [6.965, 6.008, 24.313], [2.687, 4.086, 18.502], [2.872, 2.503, 20.648], [6.516, 4.471, 20.329], [4.916, 2.441, 16.794], [1.255, 2.46, 16.828], [3.892, 5.947, 18.927], [1.319, 4.514, 20.244], [3.08, 6.009, 22.839], [5.666, 0.756, 23.941], [4.523, 9.506, 24.366], [6.961, 2.505, 24.311], [6.211, 7.805, 16.911], [1.6, 0.87, 20.318], [9.774, 6.004, 24.364], [1.664, 4.256, 22.356], [9.322, 1.944, 12.659], [8.33, 2.503, 22.84], [8.331, 6.004, 22.838], [4.521, 2.51, 24.367], [8.069, 9.409, 20.639], [5.238, 4.416, 18.694], [5.167, 9.454, 16.907], [9.441, 4.252, 22.555], [8.314, 1.919, 20.599], [3.081, 2.508, 22.839], [6.913, 0.755, 22.354], [8.453, 4.171, 19.729], [5.666, 4.257, 23.942], [8.535, 3.769, 16.386], [6.911, 4.258, 22.356], [7.872, 6.254, 20.648], [1.664, 0.758, 22.354], [9.442, 7.755, 22.552], [9.144, 6.095, 19.045], [2.673, 1.047, 18.475], [10.314, 4.265, 15.897], [6.663, 0.676, 20.241], [7.931, 2.07, 15.28], [4.192, 7.758, 22.552], [9.773, 9.504, 24.366], [4.019, 9.655, 18.818], [7.727, 0.179, 18.475], [6.459, 7.814, 20.327], [10.385, 10.478, 17.527], [6.406, 5.777, 12.753], [0.438, 3.855, 13.45], [7.622, 1.524, 13.425], [3.59, 6.22, 14.076], [9.223, 9.562, 18.896], [1.253, 9.616, 15.501], [1.195, 6.689, 12.935], [9.777, 7.694, 15.553], [6.468, 0.716, 16.632], [1.426, 4.63, 16.916], [3.154, 4.187, 15.729], [7.597, 9.236, 16.034], [3.067, 1.011, 15.512], [1.578, 0.672, 16.849], [8.084, 4.742, 14.548], [8.569, 8.597, 14.506], [4.888, 7.751, 18.751], [8.016, 5.363, 17.43], [5.378, 6.095, 20.546], [4.153, 2.367, 14.939], [2.376, 9.231, 17.657], [10.247, 5.721, 14.09], [0.9, 1.202, 13.915], [5.496, 4.621, 14.899], [9.713, 4.477, 9.673], [-0.065, 10.229, 20.083]]}, "run_times": ["melt and quench of 2 cells with the learned potential PET-MAD, 64 runs (170 atoms): 3,307 to 7,091 s each on 4 vCPUs (AMD EPYC, Intel Xeon).", "r²SCAN relaxation, 127 runs (170 atoms): 112 to 1,051 s each on 16 vCPUs (AMD EPYC, Intel Xeon).", "HSE06 single point, 4 runs (170 atoms): 429 to 949 s each on 16 vCPUs (AMD EPYC, Intel Xeon)."]}